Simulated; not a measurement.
{"formula": "SrIn2O4", "space_group": "Pnma", "property": "effective masses", "method": {"name": "r²SCAN without spin–orbit coupling or phonons, as the bare bands' conductivity masses, averaged over each edge's carriers at 300 K", "program": "The DFT code and BoltzTraP2 26.3.1"}, "notes": ["A carrier's mass is the harmonic mean over directions.", "The distance to the next band is the least at one k-point, among the states within 0.1 eV of the edge.", "Coordinates of k are in the reciprocal axes of the conventional cell.", "The remaining notes are on the crystal's structure and ground state.", "The gap in r²SCAN is typically 20 to 30% too narrow, by our tests."], "caution": "Some of these results are doubtful; see the notes after them.", "structure": {"cell": {"a": 9.85, "b": 3.276, "c": 11.531}, "sites": [["Sr", "4c", 0.2442, 0.25, 0.1526], ["In", "4c", 0.0695, 0.25, 0.3887], ["In", "4c", 0.0812, 0.25, 0.8939], ["O", "4c", 0.0805, 0.25, 0.5745], ["O", "4c", 0.2933, 0.25, 0.8334], ["O", "4c", 0.3792, 0.25, 0.5211], ["O", "4c", 0.4774, 0.25, 0.2828]], "relaxed_in": "r²SCAN", "starting_structure": "a measured one from the Crystallography Open Database"}, "values": {"electron_mass_mₑ": 0.28, "electron_masses_by_direction_mₑ": {"along b": 0.25, "along a": 0.28, "along c": 0.3}, "electron_density_of_states_mass_mₑ": 0.27, "effective_density_of_conduction_states_at_300_K_per_cm3": 3.6e+18, "conduction_bottom_at": "Γ", "distance_to_the_next_conduction_band_eV": 1.58, "hole_mass_mₑ": 4.2, "hole_masses_by_direction_mₑ": {"along c": 2.7, "along b": 4.5, "along a": 8.9}, "hole_density_of_states_mass_mₑ": 16, "effective_density_of_valence_states_at_300_K_per_cm3": 1.5e+21, "valence_top_at": "near k = (0, 0.19, 0.41)", "distance_to_the_next_valence_band_eV": 0.0}, "ground_state": {"method": "r²SCAN", "program": "dft", "energy_above_hull_meV_per_atom": 0, "magnetic_order": "none"}, "notes_on_the_results": {"on_the_method": {"known_error": "We have no test on bands as narrow as its holes', whose masses depend strongly on the functional, and whose real carriers often hop as small polarons, while in our tests the electrons' masses of 12 semiconductors were 8% off HSE06's."}}, "run_times": {"this_property": ["r²SCAN single point with band energies, 6 runs (28 atoms, 24 k-points): from 9 s (bands at 40 k-points) to 99 s (bands at 320 k-points) on 16 vCPUs (AMD EPYC), summing to 3.9 min.", "r²SCAN single point with band energies (28 atoms, 24 k-points, bands at 1 k-point): 27 s on 4 vCPUs (AMD EPYC).", "BoltzTraP2, band interpolation and Boltzmann transport (28 atoms, 15 bands, 610 irreducible k-points): 17 s on 4 vCPUs (Intel Xeon).", "Together these used 66 vCPU-minutes."]}}